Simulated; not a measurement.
{"subject": "Segregation of Ni in place of Co to the Σ5 (310)[001] symmetric tilt boundary of CoSi2 (fluorite)", "series": ["Guests in place of Co at the Σ5 (310)[001] symmetric tilt boundary of CoSi2 (fluorite), in which the guest changes", "Ni in place of Co at the grain boundaries of CoSi2 (fluorite), in which the boundary changes"], "method": "Plane-wave PAW r²SCAN, at a cutoff of 510 eV, with no spin–orbit coupling, zero-point energy or entropy. The periodic cell has 174 sites and one guest for every 0.89 nm² of the boundary, 8.4 Å from its images. Its size is fixed, and its second boundary, whose atoms are held, is 12.4 Å away. The learned potential PET-MAD proposed forms at the boundary from 78 starts. r²SCAN relaxed 9 of those forms, mostly the likeliest to be lowest. The perfect crystal, in a cell of 96 sites, was searched likewise. Throughout, the perfect crystal included, the guest replaces one Co atom. It may prefer another sort of site, which isn't compared here. A guest beside a vacancy wasn't tried, and a large one may lie lower there. Relaxations ran to 0.015 eV/Å, looser than the program's default, on 4 k-points with a Gaussian smearing of 0.25 eV. Each energy is a single point on 26 k-points, at a smearing of 0.15 eV, with a search for lower electronic states, extrapolated to no smearing. In those the program solves a few k-points and interpolates to the rest, which isn't its default, and the search's trials take a coarser mesh. The other cells' meshes are about as dense. The other methods are such single points on r²SCAN's lowest structures, scaled to their own volume of CoSi2: PBEsol (390 eV, lengths × 0.9993) and RPBE (390 eV, lengths × 1.0144). Neighbours are an element's atoms up to 1.25 times as far as its nearest. A segregation energy is a form's energy less that of the guest's lowest form in the perfect crystal, so a negative one means that the boundary binds it. Whether the guest would dissolve or precipitate isn't tested.", "known_errors": "In our tests on 6 cases in conducting compounds, twice the area moved the lowest segregation energy by 0.03 eV on average (3% of the mean size, and at most 0.05 eV), and the change in the work of separation by 0.02 eV on average (2% of the mean size, and at most 0.03 eV). Harder searches on other potentials found a form over 0.05 eV lower, in the bulk or at the boundary, in 1 of 20 random cases, and on the faces in 1 of 20. The wider cells were of NiAl, RuAl and TiN, the searches were in those, ZrN and TaN, and neither had a silicide or an antisite. ", "lab_check": "Too few measurements could be compared to pass or fail our segregation energies in conducting compounds. Against the only one, a loosely measured free energy in NiAl, r²SCAN bound the guest too strongly, by 438% of the measured size.", "clean_boundary": {"method": "r²SCAN", "crystal": "fluorite", "sigma": 5, "disorientation_deg": 36.87, "energy_J_m2": 1.29, "excess_volume_A": 0.22, "work_of_separation_J_m2": 3.41, "roomiest_hole_radius_A": 2.49, "roomiest_hole_radius_in_the_bulk_A": 2.3, "repeat_in_coincidence_cells": 2, "found_by": "A search of 6,984 trials on interatomic potentials, ranked by the learned PET-MAD, varied the grains' slide, the boundary's number of atoms and its repeat, at the crystal's composition. r²SCAN relaxed the lowest candidates, and this is the lowest of those that ended soundly, or the simplest that ties with it. Another form lies within 3% of its energy."}, "in_the_perfect_crystal": [{"form": "in place of Co", "r²SCAN": {"site_without_the_guest": {"neighbours": "8 Si at a mean 2.30 Å", "Voronoi_volume_A3": 10.6}, "guest_to_neighbours_A": {"Si": [2.32, 2.32, 2.33, 2.33, 2.33, 2.33, 2.33, 2.33]}, "guest_Voronoi_volume_A3": 10.9, "largest_move_of_the_host_A": 0.03, "guest_Bader_charge_e": -1.14}}], "at_the_boundary": [{"form": "in place of Co, 0.2 Å from the plane", "such_places_per_nm2": 1.12, "r²SCAN": {"site_without_the_guest": {"neighbours": "6 Si at a mean 2.44 Å and 4 Co at a mean 2.58 Å", "Voronoi_volume_A3": 12.4}, "guest_to_neighbours_A": {"Si": [2.33, 2.36, 2.37, 2.5, 2.5, 2.81], "Co": [2.51, 2.55, 2.59, 2.63]}, "guest_Voronoi_volume_A3": 12.8, "largest_move_of_the_host_A": 0.08, "guest_Bader_charge_e": -0.19, "segregation_energy_eV": -0.13}}, {"form": "in place of Co, 0.5 Å from the plane (the roomiest site)", "such_places_per_nm2": 1.12, "r²SCAN": {"site_without_the_guest": {"neighbours": "6 Si at a mean 2.31 Å and 3 Co at a mean 2.86 Å", "Voronoi_volume_A3": 12.8}, "guest_to_neighbours_A": {"Si": [2.26, 2.31, 2.34, 2.35, 2.36, 2.4], "Co": [2.63, 2.97, 3.02]}, "guest_Voronoi_volume_A3": 13.2, "largest_move_of_the_host_A": 0.07, "guest_Bader_charge_e": -0.55, "segregation_energy_eV": -0.01}}, {"form": "in place of Co, 2.0 Å from the plane", "such_places_per_nm2": 1.12, "r²SCAN": {"site_without_the_guest": {"neighbours": "7 Si at a mean 2.30 Å and 2 Co at a mean 2.76 Å", "Voronoi_volume_A3": 10.9}, "guest_to_neighbours_A": {"Si": [2.27, 2.28, 2.28, 2.3, 2.35, 2.4, 2.43], "Co": [2.52, 2.99]}, "guest_Voronoi_volume_A3": 11.2, "largest_move_of_the_host_A": 0.05, "guest_Bader_charge_e": -0.91, "segregation_energy_eV": 0.03}}, {"form": "in place of Co, 2.0 Å from the plane", "such_places_per_nm2": 1.12, "r²SCAN": {"site_without_the_guest": {"neighbours": "7 Si at a mean 2.29 Å and 1 Co at a mean 2.61 Å", "Voronoi_volume_A3": 10.9}, "guest_to_neighbours_A": {"Si": [2.27, 2.29, 2.3, 2.32, 2.34, 2.35, 2.37], "Co": [2.57]}, "guest_Voronoi_volume_A3": 11.3, "largest_move_of_the_host_A": 0.06, "guest_Bader_charge_e": -0.93, "segregation_energy_eV": 0.03}}, {"form": "in place of Co, 2.9 Å from the plane", "such_places_per_nm2": 1.12, "r²SCAN": {"site_without_the_guest": {"neighbours": "8 Si at a mean 2.31 Å", "Voronoi_volume_A3": 10.8}, "guest_to_neighbours_A": {"Si": [2.26, 2.28, 2.3, 2.31, 2.37, 2.4, 2.41, 2.43]}, "guest_Voronoi_volume_A3": 11.2, "largest_move_of_the_host_A": 0.06, "guest_Bader_charge_e": -1.01, "segregation_energy_eV": 0.1}}, {"form": "in place of Co, 1.2 Å from the plane", "such_places_per_nm2": 1.12, "r²SCAN": {"site_without_the_guest": {"neighbours": "7 Si at a mean 2.35 Å and 2 Co at a mean 2.56 Å", "Voronoi_volume_A3": 11.5}, "guest_to_neighbours_A": {"Si": [2.24, 2.26, 2.29, 2.31, 2.39, 2.54, 2.57], "Co": [2.47, 2.63]}, "guest_Voronoi_volume_A3": 11.8, "largest_move_of_the_host_A": 0.05, "guest_Bader_charge_e": -0.72, "segregation_energy_eV": 0.11}}, {"form": "in place of Co, 2.8 Å from the plane (the tightest site)", "such_places_per_nm2": 1.12, "r²SCAN": {"site_without_the_guest": {"neighbours": "8 Si at a mean 2.30 Å", "Voronoi_volume_A3": 10.5}, "guest_to_neighbours_A": {"Si": [2.3, 2.3, 2.31, 2.33, 2.34, 2.34, 2.34, 2.35]}, "guest_Voronoi_volume_A3": 10.9, "largest_move_of_the_host_A": 0.05, "guest_Bader_charge_e": -1.12, "segregation_energy_eV": 0.19}}], "lowest_form": {"segregation_energy_eV": {"r²SCAN": -0.13, "PBEsol": -0.13, "RPBE": -0.14}, "agreement": "The methods agree on the sign. In r²SCAN, PBEsol and RPBE the boundary binds the guest. They span 0.01 eV, or 7% of the largest."}, "cohesion": {"method": "The cell is parted at a weak cut, though not the weakest, by 13 Å of vacuum, with a dipole correction, and relaxed. The change in the work of separation is the guest's energy on the faces less that in its lowest form at the boundary (Rice and Wang's measure), so a positive one strengthens it and a negative one embrittles it. This is ideal brittle parting, with no plasticity, and it matters only as far as the guest gathers there. r²SCAN relaxed 5 of the potential's forms on the faces.", "lab_check": "Too few measurements could be compared to pass or fail our changes to cohesion in conducting compounds. r²SCAN had the right sign for 0 of 2 guests that mechanical tests find to strengthen NiAl's boundaries, or for 2 of 2 with the guest left where the cut finds it. No other compound was checked.", "doubts": ["Some of these results are doubtful; see the notes after them."], "with_the_guest_in_its_lowest_form_on_or_just_under_either_face": {"form": "in place of Co, 0.8 Å beneath the outermost plane of a face that ends in Si, though open to the vacuum", "r²SCAN": {"site_without_the_guest": {"neighbours": "6 Si at a mean 2.48 Å and 2 Co at a mean 2.45 Å"}, "guest_to_neighbours_A": {"Si": [2.34, 2.34, 2.36, 2.39, 2.67, 2.71], "Co": [2.45, 2.45]}, "largest_move_of_the_host_A": 0.04, "guest_Bader_charge_e": -0.22, "change_in_work_function_eV": 0.01, "segregation_energy_eV": -0.23}, "change_in_work_of_separation_eV_per_guest": {"r²SCAN": -0.1, "PBEsol": -0.26, "RPBE": -0.24}, "at_this_coverage": {"r²SCAN": {"J_m2": -0.02, "percent_of_the_clean_work": -0.5}}, "agreement": "The methods agree on the sign. In r²SCAN, PBEsol and RPBE it lowers the work of this parting, which may not be the easiest. They span 0.16 eV, or 62% of the largest."}, "with_the_guest_left_where_that_cut_finds_it": "the same form", "notes_on_the_results": {"doubts": ["In r²SCAN and RPBE, on the faces, the cell without the guest is magnetic, which may be an artefact.", "So its faces are metastable, and the value of a guest that disturbs them is unsure by up to about 0.6 eV."]}}, "structure": {"about": "The lowest form at the boundary, relaxed in r²SCAN, in Å, from the guest outwards. The boundary is normal to z.", "cell": [[10.631, 0.0, 0.0], [0.0, 8.405, 0.0], [0.0, 0.0, 24.816]], "atoms": "Ni 0.00 0.00 0.00; Si 2.28 -0.44 0.15; Si 0.43 -2.32 0.17; Si -2.37 0.08 -0.05; Si 0.15 2.11 1.33; Si 0.14 2.26 -1.06; Co -1.35 -1.81 -1.11; Co 1.59 0.70 -1.87; Co 1.42 0.42 2.13; Co -1.38 -1.75 1.38; Si 0.11 -0.93 -2.65; Si 0.09 -1.23 3.07; Si 2.77 2.07 1.31; Si -2.64 2.24 1.34; Si -2.65 2.39 -1.07; Si 0.14 1.50 -3.54; Si 2.66 2.57 -1.13; Si -2.65 -0.96 -2.75; Si -3.16 -2.41 0.14; Si 0.05 -3.56 -1.87; Si 0.08 1.27 3.84; Si 2.75 -1.00 -2.80; Co 1.36 3.96 0.21; Si 2.71 -1.25 2.97; Co 4.08 1.00 -0.30; Co -1.25 3.13 -2.62; Si 0.03 -3.70 2.14; Co -3.76 0.34 2.00; Si -2.60 -1.26 3.17; Co -1.24 2.97 2.89; Co 4.01 -1.56 -0.96; Co -4.00 0.69 -1.80; Co -1.25 -0.14 -4.34; Co 1.41 -2.70 -3.49; Si -2.62 1.51 -3.54; Si 2.73 -3.38 -1.69; Si 4.02 -2.24 1.12; Si -2.54 1.26 3.82; Si -2.57 -3.56 -1.91; Si 2.79 1.58 -3.58; Si -4.81 -0.56 0.10; Si 2.72 1.23 3.82; Co -1.24 -0.40 4.74; Si -2.56 -3.69 2.15; Co 1.42 -2.97 3.81; Si 2.65 -3.92 2.13; Si 0.08 -1.83 -5.19; Co -3.94 3.90 0.24; Si -5.23 2.03 1.30; Co 4.09 2.88 2.97; Si -5.17 2.55 -1.14; Co 1.42 2.38 -5.22; Si 0.09 -2.12 5.51; Co 4.07 3.35 -2.69; Co -3.95 -2.71 -3.50; Si 0.06 4.03 -4.35; Si 0.07 3.76 4.66; Si -5.26 -0.98 -2.74; Co 4.08 -0.13 -4.43; Co 1.40 2.09 5.50; Si 0.09 0.68 -6.03; Si -2.59 -1.84 -5.19; Si -5.19 -1.26 2.93; Co 4.10 -0.45 4.59; Si 2.73 -1.83 -5.23; Co -3.93 -2.98 3.83; Si 0.10 0.43 6.38; Si -2.57 -2.13 5.53; Si -2.57 4.03 -4.38; Si -5.27 -3.37 -1.69; Si 2.75 -2.12 5.49; Si -5.16 1.21 3.78; Si -2.55 3.77 4.67; Si -5.26 1.57 -3.57; Si 2.76 3.75 4.66; Si 2.73 4.07 -4.40; Si -2.59 0.66 -6.04; Si 2.73 0.69 -6.10; Si -5.16 -3.91 2.13; Si 2.74 0.38 6.29; Si -2.58 0.41 6.39; Co -3.91 2.37 -5.23; Co -3.88 2.08 5.48; Co -1.25 -3.51 -6.05; Co 1.39 -0.99 -6.93; Co 1.42 -1.28 7.19; Co -1.23 -3.81 6.36; Si 0.08 3.21 -6.88; Si -5.23 -1.84 -5.23; Si 0.10 2.93 7.23; Si -5.23 -2.13 5.51; Co -1.25 1.49 -7.69; Si -5.24 3.74 4.67; Si -5.24 4.05 -4.41; Co -3.89 -1.01 -6.91; Si -2.58 3.20 -6.91; Si -5.23 0.70 -6.11; Si 2.74 3.21 -6.90; Co 4.07 -3.52 -6.07; Si -5.22 0.39 6.31; Si 0.07 -2.68 -7.74; Si -2.57 2.92 7.22; Si 2.75 2.92 7.18; Co -1.24 1.23 8.09; Co -3.90 -1.29 7.19; Co 4.08 -3.80 6.33; Si 0.08 -2.94 8.04; Si -2.56 -2.68 -7.75; Si 0.06 -0.18 -8.59; Si 2.75 -2.66 -7.74; Si 0.14 -0.42 8.87; Co 4.04 1.53 -7.81; Si 2.75 -2.96 7.98; Si -2.55 -2.95 8.06; Si -2.57 -0.19 -8.58; Co 4.06 1.21 7.97; Si 2.68 -0.13 -8.63; Si -5.24 3.20 -6.93; Si -2.63 -0.42 8.87; Si 2.77 -0.49 8.84; Si -5.21 2.91 7.18; Si 0.12 2.35 -9.24; Co 1.44 4.07 -8.57; Si -5.24 -2.67 -7.75; Co -1.24 -1.89 -9.53; Co 1.47 3.81 8.92; Si 0.18 2.05 9.66; Si -2.58 2.31 -9.37; Si -5.20 -3.00 8.01; Si -5.22 -0.15 -8.58; Co -1.24 -2.03 9.79; Si 2.70 2.34 -9.47; Si 2.78 2.06 9.67; Co -3.90 4.06 -8.61; Si -5.28 -0.50 8.82; Si -2.60 2.00 9.82; Co 4.05 -1.81 -9.44; Co -3.89 3.78 8.93; Co 1.27 0.74 -10.41; Co 1.52 0.40 10.61; Co 4.07 -2.29 9.72; Si 0.08 -3.63 -10.27; Si -5.20 2.33 -9.43; Co -3.93 0.66 -10.28; Si 0.16 -1.16 -11.07; Si -5.24 2.08 9.60; Si 0.10 -3.75 10.51; Si 2.68 -3.42 -10.28; Si -2.52 -3.62 -10.28; Co -4.10 0.38 10.53; Si 0.18 -1.31 11.34; Si -2.62 -0.97 -11.09; Co -1.09 2.85 -11.03; Si -2.53 -3.75 10.54; Si 2.74 -0.95 -11.10; Si 2.70 -1.47 11.26; Si -2.62 -1.12 11.35; Co -1.11 2.91 11.30; Si 2.79 -3.96 10.74; Si -5.14 -3.40 -10.29; Si -5.26 -0.99 -11.10; Si -0.18 0.98 12.38; Si 4.14 3.30 -11.29; Co 4.15 2.63 11.46; Si -5.16 -1.49 11.27; Si -5.20 -3.94 10.73; Co 1.46 -2.81 -12.18; Si 2.31 1.64 -12.31; Co -2.52 1.13 12.40; Si 0.69 3.49 -12.27; Co 4.05 0.08 12.13; Si -2.90 3.41 -12.24; Co -3.83 -2.88 -12.22; Si -4.76 1.49 -12.27"}, "run_times": ["relaxations with the learned potential PET-MAD, which propose the guest's sites, 3 runs (96 to 174 atoms): 42 to 587 s each on 16 vCPUs (AMD EPYC, Intel Xeon).", "r²SCAN relaxation, 4 runs (96 to 174 atoms): 70 to 658 s each on 8 vCPUs (AMD EPYC, Intel Xeon).", "r²SCAN single point, with a search for lower electronic states, in the DFT code (96 atoms): 477 s on 8 vCPUs (AMD EPYC).", "r²SCAN single point, with a search for lower electronic states, in the DFT code, 3 runs (96 to 174 atoms): 26 to 157 s each on one H100.", "PBEsol stresses of the perfect crystal, for its lattice, in the DFT code (3 atoms): 6 s on 16 vCPUs (AMD EPYC).", "PBEsol single point, with a search for lower electronic states, in the DFT code, 2 runs (96 atoms): 176 to 208 s each on 8 vCPUs (AMD EPYC).", "RPBE stresses of the perfect crystal, for its lattice, in the DFT code (3 atoms): 6 s on 16 vCPUs (AMD EPYC).", "RPBE single point, with a search for lower electronic states, in the DFT code, 2 runs (96 atoms): 163 to 229 s each on 8 vCPUs (AMD EPYC).", "r²SCAN relaxation, 13 runs (174 atoms): 209 to 2,087 s each on 16 vCPUs (AMD EPYC, AMD EPYC 9755, Intel Xeon, Intel Xeon 6975P-C).", "r²SCAN single point, with a search for lower electronic states, in the DFT code, 2 runs (174 atoms): 43 to 143 s each on one H200.", "r²SCAN single point, with a search for lower electronic states, in the DFT code, 7 runs (174 atoms): 294 to 400 s each on 32 vCPUs (AMD EPYC, Intel Xeon).", "PBEsol single point, with a search for lower electronic states, in the DFT code (174 atoms): 442 s on 16 vCPUs (Intel Xeon).", "PBEsol single point, with a search for lower electronic states, in the DFT code, 3 runs (174 atoms): 22 to 47 s each on one H100.", "RPBE single point, with a search for lower electronic states, in the DFT code (174 atoms): 1,070 s on 16 vCPUs (Intel Xeon).", "RPBE single point, with a search for lower electronic states, in the DFT code, 3 runs (174 atoms): 25 to 54 s each on one H100.", "r²SCAN relaxation (174 atoms): 28 s on one H200.", "r²SCAN relaxation, 6 runs (174 atoms): 29 to 52 s each on one H100."]}